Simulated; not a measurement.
{"formula": "BiSbO4", "space_group": "C2/c", "property": "large polarons", "method": {"name": "r²SCAN, by Fröhlich's model and Feynman's solution of it, from the band masses, the Born charges and the vibrations at Γ", "program": "dft", "known_error": "In our tests on six simple semiconductors and halides, the electrons' coupling lay within 20% of the value that follows from measurements in five (listed by Devreese, arXiv:cond-mat/0004497) and was half of it in CuCl (whose measured phonon we took from memory), and holes, edges of d or f bands and compounds of Pb, Bi or Po weren't tested."}, "notes": ["Spin–orbit coupling is left out. Where an edge is made of the levels of Bi or Sb, other than s levels, it can change that carrier's mass severalfold, and the other values change with the mass.", "Masses are in electron masses, at the polar phonons' energy from each band edge, and α is the Fröhlich coupling. The model leaves out short-range forces, which can trap a carrier whatever its α.", "Here k is in the reciprocal vectors of the cell that is given.", "The remaining notes are on the crystal's structure and ground state.", "With spin–orbit coupling a gap in r²SCAN is usually too narrow, so it needn't be nearer the real one than the gap without."], "structure": {"cell": {"a": 12.055, "b": 4.917, "c": 5.508, "beta": 104.95}, "sites": [["Bi", "4e", 0, 0.2379, 0.25], ["Sb", "4c", 0.25, 0.25, 0], ["O", "8f", 0.0963, 0.0921, 0.9614], ["O", "8f", 0.1879, 0.46, 0.6829]], "relaxed_in": "r²SCAN", "starting_structure": "a measured one from the Crystallography Open Database"}, "values": {"electron_frohlich_coupling": 2.36, "electron_polaron_binding_meV": 143, "electron_polaron_mass_m_e": null, "hole_frohlich_coupling": 4.29, "hole_polaron_binding_meV": 268, "hole_polaron_mass_m_e": null, "mean_longitudinal_polar_phonon_meV": 58}, "ground_state": {"method": "r²SCAN", "program": "dft", "energy_above_hull_meV_per_atom": 0, "magnetic_order": "none"}, "notes_on_the_results": {"notes": ["ε∞ is 4.95 and ε₀ is 19.8, and 1/ε∞ − 1/ε₀, as a mean over directions, is 0.151. The longitudinal polar modes that screen most lie between 26 and 92 meV. One mean stands for them only roughly.", "Electrons, at the zone-boundary point k = (1, 0, 0): the conductivity mass is 0.75, and α uses ⟨√m⟩² = 0.99. Summed over the polar modes, α is 2.36, and with a mean phonon of 59 meV the length √(ħ/2mω) is 8.1 Å. The polaron is bound by 143 meV, and its mass is 1.4. With the band's anisotropy, the coupling adds to the polaron's mass, to first order, as α = 3.15 would in a round band. By direction and band, the masses run from about 0.42 to 6.1 or more, so one mass stands for them only roughly. The conductivity mass and the polaron's mass are unsure, since they depend on how the band is interpolated and averaged between the calculated directions. So the polaron's mass counts as no value.", "Holes, at Γ: the conductivity mass is 2.5, and α uses ⟨√m⟩² = 3.3. Summed over the polar modes, α is 4.29, and with a mean phonon of 59 meV the length √(ħ/2mω) is 4.5 Å. The polaron is bound by 268 meV, and its mass is 9.4. With the band's anisotropy, the coupling adds to the polaron's mass, to first order, as α = 5.45 would in a round band. By direction and band, the masses run from about 1.2 to 13 or more, so one mass stands for them only roughly. So heavy a carrier, with so short a length, may really be a small polaron, which this model doesn't describe. The band is no ellipsoid, and by a rough estimate its warping could change the polaron's mass by over a fifth. So the polaron's mass counts as no value.", "Each band within 0.12 eV of an edge is calculated out to 0.4 Å⁻¹ from it, and interpolated smoothly between the calculated directions. The conductivity mass is from the carriers' mean squared speed in those bands, by Boltzmann's weights. Their kT is set to two fifths of the phonons' energy, so that a parabolic band's current would be carried at that energy.", "For the coupling and the range of masses, a band is taken as a parabola in each direction, which understates α and the polaron's mass where it flattens further out. Where it doesn't reach the phonons' energy, the parabola is fitted where it comes nearest to that, and is rough. In the coupling, a split-off band counts by its Boltzmann factor at 300 K, or is left out if it's over 0.04 eV away and flat in some direction. A polaron's mass is the conductivity mass times the factor that Feynman's whole solution gives for the ellipsoid that best fits its band.", "The remaining notes are on the crystal's structure and ground state.", "Without spin–orbit coupling, a wide gap in r²SCAN of an oxide of Bi is typically within about 10% of the measured edge of absorption."]}, "run_times": {"this_property": ["r²SCAN DFPT Γ-point phonons, permittivity and Born charges with their ground state (12 atoms, 60 k-points, 96-point k-mesh for the field's response in a reduced basis): 3.9 min on 16 vCPUs (AMD EPYC).", "r²SCAN single point with band energies, 3 runs (12 atoms, 60 k-points): from 10 s (bands at 105 k-points) to 58 s (bands at 169 k-points) on 4 vCPUs, summing to 78 s.", "Together these used 67 vCPU-minutes."]}}